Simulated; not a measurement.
{"formula": "NiF2", "space_group": "P4_2/mnm", "property": "relaxed structure and ground state", "method": {"name": "r²SCAN-L", "program": "VASP 6.6.1", "in_general": "The crystal is relaxed with density functional theory in VASP, a plane-wave PAW code, using r²SCAN-L, a meta-GGA functional that takes the density's Laplacian in place of the orbitals' kinetic energy, with spin. DFT starts from a learned potential's guess (PET-MAD or PET-OMat) where that lies near the starting structure, and from the starting structure too where the guess goes far. A few collinear magnetic orders are tried wherever a moment survives, and the relaxation keeps the starting symmetry unless such an order lowers it. All this is at 0 K, for perfectly ordered crystals, without zero-point energy, spin–orbit coupling, a Hubbard U or long-range dispersion forces. VASP gives the energies, forces and stresses, and our own optimiser moves the atoms and the cell, with the stress corrected for the finite cutoff. With moments it converges badly in VASP at these settings. In our tests on 16 small magnets a tenth of its runs failed, and only four crystals had a result after four or more hours on 16 CPUs. Four elements that it doesn't take here converged in it to energies that seem too low by over 0.1 eV per atom, and a compound could do the same.", "caveats": ["In our tests this functional took one or more elements, which it isn't run on, to energies that seem too low by over 0.1 eV per atom. A compound could do the same."]}, "values": {"volume_Å3_per_atom": 11.21, "density_g_per_cm3": 4.78, "formation_energy_eV_per_atom": -2.036, "band_gap_eV": 2.45, "least_direct_gap_eV": 2.48, "magnetic_order": "antiferromagnetic", "net_spin_moment_μB_per_formula_unit": 0.0, "largest_atomic_spin_moment_μB": 1.67}, "structure": {"cell": {"a": 4.666, "c": 3.089}, "sites": [["Ni", "2a", 0, 0, 0], ["F", "4f", 0.3034, 0.3034, 0]], "relaxed_in": "r²SCAN-L", "starting_structure": "a measured one from the Crystallography Open Database", "before_relaxation": {"space_group": "P4_2/mnm", "cell": {"a": 4.65, "c": 3.084}, "sites": [["Ni", "2a", 0, 0, 0], ["F", "4f", 0.3036, 0.3036, 0]]}}, "measured": ["Measured at an unlisted temperature: a = 4.650 Å and c = 3.084 Å (Costa et al., Acta Crystallographica B, 1993; COD 2100985). The relaxed volume is 0.8% larger. In the measured cell, the relaxed fractional coordinates put every atom within 0.01 Å of its measured place."], "notes_on_the_results": {"notes": ["Relaxed NiF₂: space group P4_2/mnm, 6 atoms in the primitive cell, 11.21 Å³ per atom, 4.78 g/cm³", "Neighbours: Ni has 6 F (2 at 2.00 and 4 at 2.02 Å) [NiF₆ octahedron, angles 80 to 100°]. F has 3 Ni (1 at 2.00 and 2 at 2.02 Å). The shortest Ni–Ni distance is 3.09 Å.", "Formation energy: −2.036 eV per atom, from ferromagnetic fcc Ni (space group Fm-3m) and F₂ molecules.", "Magnetism: antiferromagnetic, with no net moment. Spins are parallel out to 3.09 Å, and opposed in all of the Ni–Ni pairs at 3.64 Å and in none at 4.67 Å. The spins form alternating (100) layers, 2.3 Å apart. The moments within atomic spheres, whose radii are about 0.4 of each atom's shortest bond and so grow with it, are Ni ±1.67, F ±0.04 μB.", "This is the lowest state found from ten collinear starts. On the structure relaxed from parallel spins, rougher runs with fewer k-points give the states these energies in meV per Ni, by the share of Ni–Ni pairs that are opposed: this order (none at 3.11 Å, all at 3.65 Å and none at 4.66 Å), −39; none at 3.11 Å, half at 3.65 Å and all at 4.66 Å, −38; half at 3.11 Å, 3/4 at 3.65 Å and none at 4.66 Å, −32; all at 3.11 Å, half at 3.65 Å and half at 4.66 Å, −25; parallel, 0. With each relaxed and with the full k-points, this state lies 41 meV per Ni below parallel spins. In the rougher runs, another order has nearly this one's energy, and a gap in r²SCAN-L that is about 0.4 eV narrower. The list leaves out further states, from −25 up.", "Band gap (r²SCAN-L): 2.45 eV, indirect, from Γ to M. The least direct gap is 2.48 eV, at M."]}, "run_times": {"this_calculation": ["VASP, r²SCAN-L single point, 14 runs: from 45 s (6 atoms, 64 k-points, spin-polarised, light settings) to 8.6 min (24 atoms, 18 k-points, spin-polarised, light settings) on 4 vCPUs, summing to 49 min.", "The learned potential PET-OMat, finite-difference Hessian to precondition DFT's relaxation, 2 runs (6 atoms): 8 to 9 s each on 4 vCPUs (Intel Xeon).", "VASP, r²SCAN-L relaxation (6 atoms, 72 k-points, spin-polarised, 3 steps): 4.1 min on 4 vCPUs (Intel Xeon).", "VASP, r²SCAN-L relaxation (6 atoms, 300 k-points, spin-polarised, 3 steps): 3.3 min on 16 vCPUs (Intel Xeon).", "VASP, r²SCAN-L single point with band energies (6 atoms, 300 k-points, bands at 191 k-points, spin-polarised): 3.7 min on 16 vCPUs (AMD EPYC).", "Together these used 5.4 vCPU-hours."]}}